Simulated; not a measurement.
{"formula": "ScRuIr2B", "space_group": "P4/mmm", "property": "plasma frequency and Fermi velocity", "method": {"name": "r²SCAN", "program": "The DFT code and BoltzTraP2 26.3.1", "known_error": "In our tests on 28 metals, its plasma frequencies missed the measured ones by 13% in the median and were mostly too high, most of all in the magnets Fe and FeSn, at 1.7 and 2.6 times the measured."}, "notes": ["BoltzTraP2 interpolated the bands from 270 irreducible k-points. The sums over the Fermi surface are at 300 K, without spin–orbit coupling. The plasma frequency is Drude's, unscreened. All electrons are taken to have one mean free path λ, which isn't calculated. Correlations that make electrons heavier are left out."], "structure": {"cell": {"a": 4.087, "c": 4.135}, "sites": [["Sc", "1a", 0, 0, 0], ["Ru", "1c", 0.5, 0.5, 0], ["Ir", "2e", 0, 0.5, 0.5], ["B", "1d", 0.5, 0.5, 0.5]], "relaxed_in": "r²SCAN", "starting_structure": "a calculated one from the Alexandria database"}, "values": {"plasma_frequency_eV": 4.12, "rms_fermi_velocity_1e5_m_per_s": 5.71, "resistivity_times_mean_free_path_1e-16_ohm_m2": 16.8, "lowest_plasma_frequency_eV": 3.78, "highest_plasma_frequency_eV": 4.71, "resistivity_times_mean_free_path_along_best_axis_1e-16_ohm_m2": 13.3, "resistivity_times_mean_free_path_along_worst_axis_1e-16_ohm_m2": 19.3}, "ground_state": {"method": "r²SCAN", "program": "dft", "energy_above_hull_meV_per_atom": 87, "magnetic_order": "none"}, "notes_on_the_results": {"notes": ["The plasma frequency is 3.78 eV in the ab plane and 4.71 along c, with a root mean square of 4.12. On their own k-mesh, these sums have 0.27 states per eV and atom at the Fermi level.", "The resistivity times λ is 19.3 × 10⁻¹⁶ Ω m² in the ab plane and 13.3 along c, with a harmonic mean of 16.8."]}, "run_times": {"this_property": ["r²SCAN single point with band energies, 3 runs (5 atoms, 600 k-points): from 16 s (bands at 112 k-points) to 23 s (bands at 320 k-points) on 4 vCPUs (Intel Xeon), summing to 58 s.", "BoltzTraP2, band interpolation and Boltzmann transport, 2 runs (5 atoms, 4 bands): 5 s (112 irreducible k-points) and 5 s (270 irreducible k-points) on 4 vCPUs (AMD EPYC).", "Together these used 4.5 vCPU-minutes."]}}